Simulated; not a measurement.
{"formula": "ZrPdCu2", "space_group": "Pmmn", "property": "electric field gradients and quadrupole couplings", "method": {"name": "r²SCAN", "program": "our DFT code", "known_error": "In our tests on 74 crystals, 83 quadrupole couplings of various elements lay typically 10% from the measured ones, and within 25% four times in five, though small ones can be far off."}, "notes": ["The gradients are for atoms at rest. Vzz is the tensor's principal value of largest size. A coupling is the size of eQVzz/h, for the isotope's tabulated quadrupole moment Q (Stone, IAEA, INDC(NDS)-0833, 2021).", "The gradient at Pd is what is left of large parts that cancel. In our repeats of gradients over 0.3 × 10²¹ V/m² that passed our other checks, our DFT code's and VASP's sizes differed by over a quarter at 3 of 36 sites of Pd and 12 of 55 of Pt."], "caution": "Some of these results are doubtful; see the notes after them.", "values": {"sites": {"Zr": {"Vzz_1e21_V_per_m2": -3.9, "asymmetry": 0.17, "isotope": "91Zr", "quadrupole_coupling_size_MHz": 16.6, "highest_NQR_line_MHz": 4.95}, "Pd": {"Vzz_1e21_V_per_m2": 11.8, "asymmetry": 0.54, "isotope": "105Pd", "quadrupole_coupling_size_MHz": 189, "highest_NQR_line_MHz": 53.8}, "Cu": {"Vzz_1e21_V_per_m2": 1.57, "asymmetry": 0.11, "Vzz_axis": "at 86° to its shortest bond (to Pd)", "isotope": "63Cu", "quadrupole_coupling_size_MHz": 8.35, "highest_NQR_line_MHz": 4.18}}}, "structure": {"origin_choice": 2, "cell": {"a": 4.591, "b": 5.438, "c": 4.77}, "sites": [["Zr", "2a", 0.25, 0.25, 0.1499], ["Pd", "2b", 0.25, 0.75, 0.1746], ["Cu", "4e", 0.25, 0.5067, 0.6509]], "relaxed_in": "r²SCAN", "starting_structure": "a calculated one from the Alexandria database"}, "ground_state": {"method": "r²SCAN", "program": "our DFT code", "energy_above_hull_meV_per_atom": 51, "magnetic_order": "none"}, "notes_on_the_results": {"notes": ["Among the atoms of Cu, Vzz lies along 2 different directions.", "By Löwdin's projections, Cu's d orbitals hold 9.70 electrons, and dxy + dx²−y² − (dxz + dyz)/2 − dz² is +0.02, with z along the axis of Vzz. These counts move charge from anions to cations, so they compare only between sites with like neighbours, and to about 0.03 electron. A positive imbalance makes Vzz more positive, but uneven p orbitals, which aren't counted, often outweigh it.", "At Zr and Pd, a coarser mesh of k-points may change the gradient by up to a quarter, or by 0.04 × 10²¹ V/m² where it is small."]}, "run_times": {"this_property": ["Our DFT code, r²SCAN single point with electric field gradients, 2 runs (8 atoms): 14 s (1,584 k-points) and 24 s (3,380 k-points) on 16 vCPUs (AMD EPYC).", "Our DFT code, r²SCAN single point (8 atoms, 784 k-points): 42 s on 4 vCPUs (AMD EPYC).", "Together these used 13 vCPU-minutes."]}}